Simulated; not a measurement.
{"film": "amorphous Ga₂O₃", "defect": "an oxygen vacancy", "method": "Plane-wave PAW DFT in VASP 6.6.1, with the potentials In_d, Ga_d_GW, Zn, O and H, at 450 eV, in a periodic amorphous cell of about 72 metal atoms, made self-consistent at the one k-point (¼, ¼, ¼). Each run begins with a rough one in PBEsol, which in a charged cell gives a BRMIX warning, as it starts from neutral atoms. Every run is a single point at a structure that r²SCAN relaxed in our DFT code, in a cell that a learned potential had quenched. A defect's structure is a minimum from a search about one site. It needn't be the lowest there, nor its charge the stable one. The cell has one defect for about 100 O, and a uniform background cancels any charge. Its O are matched to the perfect film's by the least movement, which also names any vacant site, and a distance from the defect is from the nearest of that site and its H. r²SCAN and LAK are meta-GGAs, and HSE06 is a screened hybrid. A quadrupole coupling, as NMR sees it, is C_Q = eQV_zz/h, where V_zz is the largest principal value in size of the electric field gradient at the nucleus, with the atoms at rest and no spin. η is that tensor's asymmetry, from 0 to 1, and near 1 the sign of C_Q means little. Q is 2.85783 for ²H, −25.58 for ¹⁷O, 772 for ¹¹⁵In, 107 for ⁷¹Ga and 122 for ⁶⁷Zn, in mb (Pyykkö, Mol. Phys. 116, 1328, 2018), the last good to 8%. The cores are frozen, so their polarisation is left out. The atoms described are any H, any hydroxyl's O, the nearest metal to any H on metal and, where electrons are trapped, the nearby metal or pair of metals whose spheres gain most s electrons in r²SCAN. Beside an H, those must also match the metals that hold the electrons in our DFT code. If that leaves no O or no metal, the most changed one is added, which is that within 4 Å whose 1s level the defect moves most, up or down. In, Ga and Zn count as bonded to O within 2.65, 2.35 and 2.5 Å, and to H within 2.45, 2.2 and 2.25, and H to O within 1.3.", "film's_making": "The film is modelled by 8 cubic, periodic and stoichiometric cells of 180 atoms, with no surface and no hydrogen of their own. A learned potential cooled each from a melt, at 10 K/ps from 1,900 to 700 K, at no pressure. r²SCAN relaxed the cells to zero pressure, though a cube keeps a shear stress of about 1 GPa, and aged them: it put a vacancy (neutral, and +2) or a proton at each O, or a hydride beside each metal atom, relaxed, undid that and relaxed again, and kept any form that was over 0.04 eV lower with no O–O or metal–metal bond. A wider search can still find lower ones. A sputtered or ALD film isn't made so, and its structure may differ.", "known_errors": "Against PySCF's r²SCAN with all electrons in 11 small molecules, the gradients at In, Ga and Zn were on average 10 to 12% too small with the usual potentials, and 2 to 4% with semicore ones, which free the next s and p shells. With either they were about 4% too small at O, and 3% too large at H. In four cells of amorphous InGaZnO₄, semicore potentials raised In's by 10%, Ga's by 9% and Zn's by 4%. No value here is corrected for that. In five defects' cells with the usual potentials, a cutoff of 600 eV or four k-points moved an element's in r²SCAN by under 1% on average. No larger cell was tried, and no second code has repeated a film.", "lab_check": "Against seven measured couplings of Zn, Ga and O in crystalline oxides and hydroxides, r²SCAN's median miss was 20%, which misses our bar of 15%, LAK's 20% and HSE06's 18%. r²SCAN's were 20 to 26% too small at three Ga, 43% at the one Zn, and up to 17% too large at three O. With semicore potentials, which we tried afterwards, its median miss was 18%. We found none at In or H, or in a film.", "series": "Quadrupole couplings: oxygen vacancies in amorphous Ga₂O₃", "cell": {"name": "cell 2, site 103", "atoms_with_no_defect": "Ga72 O108", "side_Å": 12.88, "film's_density_g/cm³": 5.26}, "charge": "+2", "metals_about_the_vacant_site_in_the_perfect_film": "Ga4", "atoms_within_4_Å_of_the_defect_or_described_below,_by_their_numbers_in_this_cell,_xyz_in_Å": "the vacant site: 0.00 0.00 0.00; Ga 18: 1.33 0.99 0.97; O 78: -0.39 1.61 1.08; Ga 64: -1.85 0.93 0.20; O 106: 0.49 -1.33 1.77; O 169: -1.99 -0.41 -1.08; O 82: 0.37 -1.86 -1.51; Ga 10: 0.20 -2.42 0.23; O 96: 2.54 -0.10 0.04; Ga 54: -0.66 -0.53 -2.44; O 139: -1.07 2.01 -1.43; O 121: 1.00 0.50 -2.67; O 172: -2.55 -0.22 1.65; O 101: -1.59 -2.57 0.70; Ga 17: 2.55 0.01 -1.84; O 140: 1.97 2.44 -0.16; Ga 38: -1.40 -1.61 2.41; Ga 53: 0.45 2.99 -1.09; Ga 12: -2.92 -1.90 -0.39; O 163: 1.59 1.58 2.72; O 102: -2.95 2.42 0.48", "about_this_form": ["A wider search in r²SCAN has since found a lower form at this site and charge."], "nuclei": [{"nucleus": "¹⁷O of atom 169", "is": "the most changed O within 4 Å", "neighbours_(and_how_many_O_each_metal_has)": "Ga at 1.86 Å (5 O), Ga at 1.89 Å (4 O), Ga at 1.91 Å (5 O)", "from_the_defect_Å": 2.31, "in_the_perfect_film": "Ga at 1.85 Å (4 O), Ga at 1.95 Å (6 O), Ga at 2.00 Å (6 O)", "moved_from_there_Å": 0.28, "in_the_perfect_film_in_r²SCAN": {"C_Q_MHz": 4.77, "η": 0.26}, "C_Q_MHz": {"r²SCAN": 5.5, "LAK": 5.14, "HSE06": 5.71}, "η": {"r²SCAN": 0.08, "LAK": 0.08, "HSE06": 0.09}}, {"nucleus": "⁷¹Ga of atom 18", "is": "the most changed metal within 4 Å", "neighbours": "O at 1.83, 1.86, 1.88 and 1.95 Å; nearest metal Ga at 3.00 Å", "from_the_defect_Å": 1.92, "in_the_perfect_film": "O at 1.85, 1.86, 1.94, 1.96 and 2.15 Å; nearest metal Ga at 3.00 Å", "moved_from_there_Å": 0.1, "in_the_perfect_film_in_r²SCAN": {"C_Q_MHz": -21.2, "η": 0.79}, "C_Q_MHz": {"r²SCAN": -25.0, "LAK": -25.3, "HSE06": -26.2}, "η": {"r²SCAN": 0.67, "LAK": 0.68, "HSE06": 0.67}}], "other_atoms_within_4_Å": {"columns": "the atom (and its neighbours), its distance from the defect in Å, C_Q in MHz in the perfect film in r²SCAN, the same here in r²SCAN, LAK and HSE06, and η here in r²SCAN", "rows": ["O 78 (Ga2, was Ga4) 1.98 2.65 4.90 4.67 5.02 0.46", "Ga 64 (5 O, was 6 O) 2.08 -10.2 -17.2 -17.3 -17.9 0.30", "O 106 (Ga3) 2.26 4.83 2.80 2.74 2.86 0.24", "O 82 (Ga3) 2.43 6.19 6.32 5.99 6.48 0.60", "Ga 10 (4 O, was 5 O) 2.44 -18.2 14.2 14.1 14.7 0.38", "O 96 (Ga3) 2.55 5.54 6.53 6.22 6.62 0.37", "Ga 54 (5 O, was 6 O) 2.58 17.2 16.9 16.9 17.2 0.24", "O 139 (Ga3, was Ga4) 2.69 4.39 5.43 5.16 5.53 0.48", "O 121 (Ga3) 2.90 4.39 4.88 4.66 5.02 0.28", "O 172 (Ga3) 3.04 6.09 5.83 5.51 5.96 0.18", "O 101 (Ga3) 3.10 5.19 5.26 4.99 5.36 0.59", "Ga 17 (4 O) 3.14 12.6 10.7 10.7 10.9 0.34", "O 140 (Ga3) 3.14 5.75 5.36 5.01 5.54 0.80", "Ga 38 (5 O) 3.21 -13.2 -15.5 -15.6 -15.9 0.39", "Ga 53 (4 O) 3.21 11.2 12.8 12.9 13.4 0.75", "Ga 12 (4 O) 3.51 15.6 -15.9 -15.8 -16.3 0.83", "O 163 (Ga3) 3.53 6.01 6.11 5.75 6.31 0.57", "O 102 (Ga3) 3.85 6.47 6.89 6.47 7.07 0.47"]}, "run_times": ["r²SCAN ground state, with core levels and field gradients, in VASP, 2 runs (179 to 180 atoms): 517 to 594 s each on 16 vCPUs (AMD EPYC, Intel Xeon).", "LAK ground state, with core levels and field gradients, in VASP (179 atoms): 458 s on 16 vCPUs (Intel Xeon).", "HSE06 ground state, with core levels and field gradients, in VASP (179 atoms): 3,156 s on 16 vCPUs (Intel Xeon)."]}